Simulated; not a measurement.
{"formula": "CsTlHfBr6", "space_group": "P-31c", "property": "orbital make-up of the electronic states", "method": {"name": "r²SCAN+rVV10, with Löwdin's projections of the states", "program": "our DFT code", "known_error": "In our tests on 61 crystals, our DFT code and VASP agreed within 0.05 eV on a centre and 1 point on a share nine times in ten, but another choice of orbitals often changes a share by 10 to 60% of itself, and typically moves a centre by 0.1 eV, or by 0.3 for an early metal's d and 0.7 for a metal's p."}, "notes": ["Our DFT code projects the states on free atoms' orbitals, made orthogonal by Löwdin's method, and our own script averages over energy, so counts and shares are approximate.", "A shell's centre is the mean energy of the middle 80% of its filled states, over all its element's atoms, and its marks are the means around their 10% and 90% points. Its count includes its share of the bonds, so a formally empty shell has one too.", "Energies are from the valence-band top, and states are counted down to −17 eV. A shell may have gaps between its marks, so its centre is a mean and needn't be a level. Weight in a distant band can pull a mark far out, and the centre too.", "The shares of the highest filled and the lowest empty state are means over any states that are degenerate with them. Those within 0.3 eV can differ, since a flatter band nearby can outweigh that state.", "The rest of the states lies in shells that aren't named, such as most elements' outer s, or in no orbital, as between the atoms. Most metals' empty p shells aren't projected on, so their neighbours' counts and shares take in part of that weight.", "The empty d shell of Cs isn't projected on, so the other atoms' shares take in part of that weight.", "These states are calculated without spin–orbit coupling, which would split Br 4p, Cs 5p, Hf 5d and Tl 6p.", "The remaining notes are on the crystal's structure and ground state.", "The gap of a halide in r²SCAN+rVV10 is typically 25 to 35% too narrow, by our tests.", "With spin–orbit coupling a gap in r²SCAN+rVV10 is usually too narrow, so it needn't be nearer the real one than the gap without."], "values": {"filled_shells": {"Cs 5p": {"electrons_per_atom": 6.0, "centre_eV": -6.75, "lower_mark_eV": -6.8, "upper_mark_eV": -6.6}, "Tl 6s": {"electrons_per_atom": 2.0, "centre_eV": -3.08, "lower_mark_eV": -4.1, "upper_mark_eV": 0.0}, "Tl 6p": {"electrons_per_atom": 0.7, "centre_eV": null, "lower_mark_eV": null, "upper_mark_eV": -0.7}, "Hf 5d": {"electrons_per_atom": 2.5, "centre_eV": null, "lower_mark_eV": null, "upper_mark_eV": -1.6}, "Br 4p": {"electrons_per_atom": 5.4, "centre_eV": -1.44, "lower_mark_eV": -2.8, "upper_mark_eV": -0.3}}, "shares_within_0.3_eV_of_the_valence_band_top_percent": {"Br 4p": 79, "Tl 6s": 18, "Hf 5d": 2, "the rest": 1}, "shares_within_0.3_eV_of_the_conduction_band_bottom_percent": {"Hf 5d": 74, "Br 4p": 16, "Tl 6p": 4, "the rest": 6}, "shares_of_the_highest_filled_state_percent": {"Br 4p": 74, "Tl 6s": 23, "Hf 5d": 2, "the rest": 1}, "shares_of_the_lowest_empty_state_percent": {"Hf 5d": 75, "Br 4p": 12, "Tl 6p": 7, "the rest": 5}}, "structure": {"cell": {"a": 8.056, "c": 12.89}, "sites": [["Cs", "2b", 0, 0, 0], ["Tl", "2c", "1/3", "2/3", 0.25], ["Hf", "2d", "2/3", "1/3", 0.25], ["Br", "12i", 0.0624, 0.4103, 0.6321]], "relaxed_in": "r²SCAN+rVV10", "starting_structure": "a calculated one from the Alexandria database"}, "ground_state": {"method": "r²SCAN+rVV10", "program": "our DFT code", "energy_above_hull_meV_per_atom": 98, "magnetic_order": "none"}, "notes_on_the_results": {"notes": ["Part of Tl 6p lies far down, among the s bands, which pull its lower mark down to −13.7 eV, and can pull its centre too, which comes out at −3.81 eV, so neither is given as a value.", "Part of Hf 5d lies far down, among the s bands, which pull its lower mark down to −11.6 eV, and can pull its centre too, which comes out at −3.02 eV, so neither is given as a value.", "The highest energy at which Cs 5p holds most of the states is −6.73 eV, and the next band begins 2.50 eV above that."]}, "run_times": {"this_property": ["Our DFT code, r²SCAN+rVV10 single point with density of states (18 atoms, 48 k-points, 320-point k-mesh for the density of states): 63 s on 16 vCPUs (Intel Xeon)."]}}